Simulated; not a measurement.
{"formula": "K2AgPbBr5", "space_group": "Cmc2_1", "property": "Bader charges", "method": {"name": "r²SCAN+rVV10, with Bader's analysis of the density", "program": "our DFT code", "known_error": "In our tests on over 100 crystals, our DFT code's and VASP's mean charges of an element differed by 0.01 e in the median, and by about 0.3 e at most, in perchlorates, where our DFT code's match a calculation with all the electrons."}, "notes": ["Sites are numbered by element in the order of the structure's list, and are given only where an element's atoms differ by 0.05 e or more.", "A Bader charge is not an oxidation state: in a salt it's usually smaller, and in an alloy it also counts how the atoms share the space.", "Our own script averages the atoms' charges, and gives any maximum of the density on a bond between two like atoms of a non-metal or metalloid to those atoms.", "The values leave out spin–orbit coupling.", "The remaining notes are on the crystal's structure and ground state.", "r²SCAN+rVV10 puts Cu's and Ag's filled d levels too high, so such a compound's gap is typically 1 to 2 eV too narrow, and can close.", "With spin–orbit coupling a gap in r²SCAN+rVV10 is usually too narrow, so it needn't be nearer the real one than the gap without."], "values": {"mean_charges_e": {"K": 0.85, "Ag": 0.45, "Pb": 1.19, "Br": -0.67}, "charges_of_unlike_sites_e": {"Br1": -0.56, "Br2": -0.69, "Br3": -0.68, "Br4": -0.72, "Br5": -0.69}, "mean_basin_volumes_Å3": {"K": 21.8, "Ag": 23.5, "Pb": 25.2, "Br": 38.4}}, "structure": {"cell": {"a": 4.431, "b": 18.84, "c": 13.615}, "sites": [["K", "4a", 0, 0.1097, 0], ["K", "4a", 0, 0.1254, 0.3774], ["Ag", "4a", 0, 0.4801, 0.2314], ["Pb", "4a", 0, 0.2062, 0.6781], ["Br", "4a", 0, 0.0494, 0.6329], ["Br", "4a", 0, 0.2869, 0.0253], ["Br", "4a", 0, 0.3049, 0.3308], ["Br", "4a", 0, 0.3647, 0.6856], ["Br", "4a", 0, 0.4972, 0.9194]], "relaxed_in": "r²SCAN+rVV10", "starting_structure": "a calculated one from the Alexandria database"}, "ground_state": {"method": "r²SCAN+rVV10", "program": "our DFT code", "energy_above_hull_meV_per_atom": 7, "magnetic_order": "none"}, "run_times": {"this_property": ["Our DFT code, r²SCAN+rVV10 single point with Bader charges (18 atoms, 80 k-points): 32 s on 16 vCPUs (Intel Xeon)."]}}